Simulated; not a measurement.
{"formula": "NbV6Ru5", "space_group": "Cmmm", "property": "magnetocrystalline anisotropy and orbital moments", "method": {"name": "r²SCAN with spin–orbit coupling, in the projected form, by second variation, summed by tetrahedra, without the spins' canting", "program": "dft", "known_error": "On 20 ferromagnetic metals in our tests, given their measured structures and orders, it had the measured easy direction for 16 and the anisotropy constant within a factor of two for 10, but another order can reverse its sign. r²SCAN has no unique form for spins that can tilt. On 60 random magnets with small cells, in the DFT code but with smearing, older PAW data and coarser k-meshes, the spin–orbit part in its multicollinear form, which we trust less, differed from the projected form's by a median of 21%, and had the other sign for 6."}, "notes": ["The anisotropy is for 0 K, and includes the dipolar energy. We haven't tested the orbital moments against measurements.", "An element's sites are numbered as they come in the structure."], "caution": "Some of these results are doubtful; see the notes after them.", "values": {"anisotropy_constant_MJ_per_m3": 0.045, "anisotropy_energy_meV_per_magnetic_atom": 0.0076, "easy_axis": "c", "hard_axis": "b", "direction_is_clear_of_the_k_point_error": false, "spin_magnetisation_T": 0.14, "orbital_moments_μB": {"spins along c": {"Nb": -0.003, "V1": -0.006, "V2": -0.006, "Ru1": 0.01, "Ru2": 0.009, "Ru3": 0.008}, "spins along a": {"Nb": -0.002, "V1": -0.005, "V2": -0.006, "Ru1": 0.008, "Ru2": 0.009, "Ru3": 0.009}}}, "structure": {"cell": {"a": 4.254, "b": 12.801, "c": 6.021}, "sites": [["Nb", "2a", 0, 0, 0], ["V", "4l", 0, 0.5, 0.2513], ["V", "8n", 0, 0.1661, 0.2493], ["Ru", "2d", 0, 0, 0.5], ["Ru", "4i", 0, 0.3306, 0], ["Ru", "4j", 0, 0.3323, 0.5]], "relaxed_in": "r²SCAN", "starting_structure": "a calculated one from the Alexandria database"}, "ground_state": {"method": "r²SCAN", "program": "dft", "energy_above_hull_meV_per_atom": 52, "magnetic_order": "ferromagnetic"}, "notes_on_the_results": {"notes": ["Spin–orbit coupling is added to the collinear state by second variation. In r²SCAN the spin moments within atomic spheres are Nb −0.18, V1 0.41, V2 0.48, Ru1 −0.17, Ru2 −0.16, Ru3 −0.12 μB.", "The easiest direction comes out as c. Spins along a cost 0.0076 meV per magnetic atom more, and along b, the hardest, 0.0163. The barrier between the first two is K = 0.045 MJ/m³, to within about 0.030 from the k-points and how they are summed. K is too near its error, so which direction is easier isn't settled.", "In meV per magnetic atom, the energy along a less that along c is made of +0.0060 from spin–orbit coupling in second variation with smearing, +0.0016 from removing the smearing and +0.0000 from the dipolar fields between the atoms (without a sample's shape). Half the change in each element's spin–orbit energy is Nb −0.0001, V +0.0000, Ru +0.0059. That splits what two elements cause together equally between them, and would add up to the first part if second order were exact.", "Orbital moments are means over a site's atoms, projected on orthogonalised (Löwdin) atomic orbitals, in second variation, and positive where parallel to the atom's spin.", "The anisotropy field 2|K|/M would be 0.79 T and the hardness 1.66, but no field, magnetic hardness or energy product is given as a value, since K's sign isn't settled.", "The dipolar part is summed over the spin density of the run without spin–orbit coupling. It leaves out each atom's field on itself, taking an atom to be all the points that lie nearest to it.", "In its projected form, r²SCAN sees the spin density only along the direction that is being tested, so a tilt of the spins away from that direction has no exchange field. Symmetry lets the spins cant when they lie along some of these directions. The projected form leaves out the energy of that canting, which can exceed the whole anisotropy, and reverse its sign.", "The finest k-mesh has 2,400 points. The directions' energies are summed on it by tetrahedra, which have no smearing but converge more slowly with the k-mesh. The density, the spin and orbital moments and the elements' shares have a Gaussian smearing of 0.1 eV. The PAW data and the cutoff, of 495 eV, are the defaults of the DFT code.", "The remaining notes are on the crystal's structure and ground state.", "DFT often gives a metal weak moments that the real one lacks, so this one's may not be real."]}, "run_times": {"this_property": ["r²SCAN single point (12 atoms, 300 k-points, spin-polarised): 25 s on 8 vCPUs (Intel Xeon).", "NumPy and SciPy, dipolar sum over the spin density: 5 s on 8 vCPUs (Intel Xeon).", "r²SCAN single point with force-theorem magnetic anisotropy, continued from the converged state (12 atoms, 300 k-points, 2,400-point k-mesh for the non-self-consistent bands, spin-polarised): 4.5 min on 8 vCPUs (Intel Xeon).", "Together these used 40 vCPU-minutes."]}}